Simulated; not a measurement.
{"formula": "Pt6InSn", "space_group": "P4/mmm", "property": "Mössbauer parameters", "of": {"nucleus": "119Sn"}, "method": {"name": "r²SCAN", "program": "dft", "known_error": "In our tests its isomer shifts missed 27 measured ones by 0.12 mm/s on average, and its splittings were typically a quarter off, and too large for tin(II)."}, "notes": ["The parameters are for atoms at rest. Velocities are for the γ ray of 23.87 keV. The splitting has the sign of eQVzz, for the excited level's tabulated quadrupole moment Q of −132 mb (Stone, IAEA, INDC(NDS)-0833, 2021).", "The isomer shift is against CaSnO₃ or SnO₂, from the density at the nucleus by a straight line that is fitted to the measured shifts of 27 sites. How well it ranks similar crystals hasn't been tested.", "Spin–orbit coupling is left out, which can move the gradients at and beside Pt, In and Sn. In our tests it moved some heavy elements' by next to nothing, and Bi's in Bi₂Se₃ by over half."], "structure": {"cell": {"a": 4.017, "c": 8.039}, "sites": [["Pt", "1a", 0, 0, 0], ["Pt", "1b", 0, 0, 0.5], ["Pt", "4i", 0, 0.5, 0.2505], ["In", "1c", 0.5, 0.5, 0], ["Sn", "1d", 0.5, 0.5, 0.5]], "relaxed_in": "r²SCAN", "starting_structure": "a calculated one from the Alexandria database"}, "values": {"sites": {"Sn": {"isomer_shift_mm_per_s": 1.45, "quadrupole_splitting_mm_per_s": 0.02, "Vzz_1e21_V_per_m2": -0.26, "asymmetry": 0, "Vzz_axis": "along c"}}}, "ground_state": {"method": "r²SCAN", "program": "dft", "energy_above_hull_meV_per_atom": 0, "magnetic_order": "none"}, "notes_on_the_results": {"notes": ["By Löwdin's projections, Sn's valence shell holds 1.45 s and 2.56 p electrons, of which the p orbital along the axis of Vzz holds 0.85 electrons, and the two across it 0.86 each on average. These counts move charge from anions to cations, so they compare only between sites with like neighbours, and to about 0.03 electron. In our tests an imbalance of under 0.2 electron followed the gradient poorly. In a few test crystals an s electron was worth about +3.6 mm/s of shift, and a p electron −0.4."]}, "run_times": {"this_property": ["r²SCAN single point with electric field gradients (8 atoms, 3,072 k-points): 15 s on 16 vCPUs (AMD EPYC).", "r²SCAN single point with electric field gradients (8 atoms, 1,440 k-points): 29 s on 4 vCPUs (AMD EPYC).", "r²SCAN single point (8 atoms, 648 k-points): 22 s on 4 vCPUs (AMD EPYC).", "Together these used 7.4 vCPU-minutes."]}}